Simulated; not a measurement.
{"formula": "Ti3RuRh2", "space_group": "P4/mmm", "property": "plasma frequency and Fermi velocity", "method": {"name": "r²SCAN", "program": "The DFT code and BoltzTraP2 26.3.1", "known_error": "In our tests on 28 metals, its plasma frequencies missed the measured ones by 13% in the median and were mostly too high, most of all in the magnets Fe and FeSn, at 1.7 and 2.6 times the measured."}, "notes": ["BoltzTraP2 interpolated the bands from 1397 irreducible k-points. The sums over the Fermi surface are at 300 K, without spin–orbit coupling. The plasma frequency is Drude's, unscreened. All electrons are taken to have one mean free path λ, which isn't calculated. Correlations that make electrons heavier are left out."], "values": {"plasma_frequency_eV": 4.62, "rms_fermi_velocity_1e5_m_per_s": 3.54, "resistivity_times_mean_free_path_1e-16_ohm_m2": 8.64, "lowest_plasma_frequency_eV": 3.25, "highest_plasma_frequency_eV": 5.17, "resistivity_times_mean_free_path_along_best_axis_1e-16_ohm_m2": 6.92, "resistivity_times_mean_free_path_along_worst_axis_1e-16_ohm_m2": 17.2}, "structure": {"cell": {"a": 3.107, "c": 9.088}, "sites": [["Ti", "1a", 0, 0, 0], ["Ti", "2g", 0, 0, 0.3356], ["Ru", "1d", 0.5, 0.5, 0.5], ["Rh", "2h", 0.5, 0.5, 0.1651]], "relaxed_in": "r²SCAN", "starting_structure": "a calculated one from the Alexandria database"}, "ground_state": {"method": "r²SCAN", "program": "dft", "energy_above_hull_meV_per_atom": 26, "magnetic_order": "none"}, "notes_on_the_results": {"notes": ["The plasma frequency is 5.17 eV in the ab plane and 3.25 along c, with a root mean square of 4.62. On their own k-mesh, these sums have 0.95 states per eV and atom at the Fermi level.", "The resistivity times λ is 6.92 × 10⁻¹⁶ Ω m² in the ab plane and 17.2 along c, with a harmonic mean of 8.64."]}, "run_times": {"this_property": ["r²SCAN single point with band energies, 5 runs (6 atoms, 486 k-points): from 11 s (bands at 98 k-points) to 23 s (bands at 320 k-points) on 4 vCPUs (AMD EPYC), summing to 92 s.", "r²SCAN single point with band energies, 2 runs (6 atoms, 486 k-points): 7 s (bands at 528 k-points) and 15 s (bands at 1,397 k-points) on 16 vCPUs (AMD EPYC).", "BoltzTraP2, band interpolation and Boltzmann transport, 4 runs (6 atoms, 7 bands): from 5 s (98 irreducible k-points) to 15 s (1,397 irreducible k-points) on 4 vCPUs (AMD EPYC), summing to 32 s.", "Together these used 14 vCPU-minutes."]}}